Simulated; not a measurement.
{"material": "Pd(111) on RuO₂(101) (rutile structure)", "family": "metal films on metallic oxides", "design": {"metal": "Pd(111)", "substrate": "RuO2(101)"}, "interface": "Pd(111) on RuO₂(101) (rutile structure)", "metal_structure": "fcc", "model": "A clean film on a clean face, at 0 K. It is strained to a common cell with at least six of its atoms to a layer, and never to a smaller one or a multiple of that, even where the two lattices match, so it usually meets the face at many different sites. The work of adhesion is the work to part them, or twice the metal's surface energy if that is less. The contact angle follows from it by the Young–Dupré equation.", "method": "r²SCAN+rVV10 with PAW at 450 eV, in the DFT code. The learned potential PET-MAD searched for the face's reconstruction and the film's placing, and DFT relaxed the lowest that it found, with the ceramic's lower half held and the film's outer layers rigid. There is no dipole correction. Each material's crystal and surface energy, and an insulator's band edges, were calculated once beforehand, and aren't among this design's timed runs.", "check_against_measurements": {"summary": "No measurement of wetting was found for these crystals, so the values are unchecked. On insulating oxides and halides, the same method's changes were 0.73 J/m² off, against 0.84 for predicting none.", "properties": {}}, "known_limit": "There is no Hubbard U, and no spin unless the metal is a magnet, so the oxide's metal ions at the cut face may be poorly described.", "work_of_adhesion_J_per_m2": 2.04, "work_to_part_J_per_m2": 2.04, "work_to_part_before_sides_relax_J_per_m2": 2.4, "work_to_part_by_PET_MAD_J_per_m2": 1.61, "given_back_as_sides_relax_J_per_m2": {"film": 0.08, "ceramic": 0.28}, "contact_angle_degrees": 85, "metal_surface_energy_J_per_m2": 1.89, "ceramic_surface_energy_mean_of_both_faces_J_per_m2": 1.82, "first_layer_above_highest_ceramic_atom_angstrom": 1.76, "first_layer_to_nearest_ceramic_atom": {"Pd–O": {"least_angstrom": 2.0, "mean_angstrom": 2.33, "film_atoms": 11, "film_atoms_near_the_least": 7, "near_means_within_angstrom": 0.35}, "Pd–Ru": {"least_angstrom": 2.61, "mean_angstrom": 2.89, "film_atoms": 11, "film_atoms_near_the_least": 9, "near_means_within_angstrom": 0.35}}, "in_the_top_angstrom_of_a_cell_of_the_bare_face": "2 O and 2 Ru", "area_angstrom2": 72.9, "film_principal_strains": [0.0696, -0.0553], "angle_as_laid_between_film_shortest_in_plane_bond_and_face_shortest_repeat_degrees": 9.9, "k_mesh": [4, 3, 1], "crystals": ["RuO₂ is indexed in P42/mnm, with a = 4.467 Å, c = 3.104 Å, as DFT relaxed it. It started from the Crystallography Open Database's entry 9007541, which PET-MAD relaxed first."], "structure_relaxed_by_PET_MAD": {"cell_angstrom": [[-5.439, 4.467, 0.0], [-5.439, -8.934, 0.0], [0.0, 0.0, 28.634]], "elements": ["O", "O", "O", "O", "O", "O", "Ru", "Ru", "Ru", "Ru", "Ru", "Ru", "O", "O", "O", "O", "O", "O", "O", "O", "O", "O", "O", "O", "Ru", "Ru", "Ru", "Ru", "Ru", "Ru", "O", "O", "O", "O", "O", "O", "O", "O", "O", "O", "O", "O", "Ru", "Ru", "Ru", "Ru", "Ru", "Ru", "O", "O", "O", "O", "O", "O", "O", "O", "O", "O", "O", "O", "Ru", "Ru", "Ru", "Ru", "Ru", "Ru", "O", "O", "O", "O", "O", "O", "Pd", "Pd", "Pd", "Pd", "Pd", "Pd", "Pd", "Pd", "Pd", "Pd", "Pd", "Pd", "Pd", "Pd", "Pd", "Pd", "Pd", "Pd", "Pd", "Pd", "Pd", "Pd", "Pd", "Pd", "Pd", "Pd", "Pd", "Pd", "Pd", "Pd", "Pd", "Pd", "Pd", "Pd", "Pd", "Pd", "Pd", "Pd", "Pd", "Pd", "Pd", "Pd", "Pd", "Pd"], "positions_angstrom": [[-4.715, -5.763, 5.501], [-4.715, 3.171, 5.501], [-4.715, -1.296, 5.501], [-7.435, -0.942, 5.5], [-7.435, -5.409, 5.5], [-1.996, -0.942, 5.5], [-8.929, -4.586, 6.234], [-3.49, -0.119, 6.234], [-3.49, -4.586, 6.234], [-6.209, -2.117, 6.234], [-6.209, -6.584, 6.234], [-6.209, 2.35, 6.234], [-7.848, -3.133, 6.985], [-2.409, 1.334, 6.985], [-2.409, -3.133, 6.985], [-5.129, -8.037, 6.985], [-5.129, 0.897, 6.985], [-5.129, -3.57, 6.985], [-6.439, -1.361, 7.987], [-6.439, -5.828, 7.987], [-0.999, -1.361, 7.987], [-3.719, -5.341, 7.987], [-9.158, -5.341, 7.987], [-3.719, -0.874, 7.987], [-10.75, -4.45, 8.744], [-5.311, 0.017, 8.744], [-5.311, -4.45, 8.744], [-8.031, -2.252, 8.743], [-8.031, -6.719, 8.743], [-2.591, -2.252, 8.743], [-9.632, -3.103, 9.532], [-4.193, 1.364, 9.532], [-4.193, -3.103, 9.532], [-6.912, -3.598, 9.532], [-1.473, 0.869, 9.532], [-6.912, 0.869, 9.532], [-8.195, -1.389, 10.523], [-8.203, -5.852, 10.526], [-2.759, -1.383, 10.528], [-5.478, -0.85, 10.528], [-5.476, -5.324, 10.521], [-5.487, 3.62, 10.526], [-7.08, -4.48, 11.312], [-1.656, 0.006, 11.317], [-7.087, -0.005, 11.313], [-4.36, -6.702, 11.311], [-4.376, 2.238, 11.314], [-4.362, -2.229, 11.318], [-5.968, -3.083, 12.075], [-5.976, -7.534, 12.067], [-5.993, 1.4, 12.062], [-8.688, -3.636, 12.075], [-3.268, 0.848, 12.067], [-3.265, -3.64, 12.065], [-4.521, -5.845, 13.08], [-4.548, 3.087, 13.092], [-4.531, -1.374, 13.113], [-7.259, -0.874, 13.084], [-7.238, -5.336, 13.094], [-1.833, -0.836, 13.106], [-8.854, -4.471, 13.857], [-3.446, 0.028, 13.882], [-3.434, -4.457, 13.868], [-6.158, -2.268, 13.85], [-6.12, -6.721, 13.868], [-6.174, 2.239, 13.872], [-7.656, -3.152, 14.634], [-2.25, 1.379, 14.558], [-2.314, -3.078, 14.508], [-4.936, -8.056, 14.513], [-5.011, 0.889, 14.565], [-5.006, -3.629, 14.612], [-3.341, -0.581, 16.424], [-6.346, 3.182, 16.387], [-3.911, 2.528, 16.346], [-5.298, -2.491, 16.418], [-2.755, -3.321, 16.464], [-5.727, 0.287, 16.398], [-7.424, -4.496, 16.364], [-4.96, -5.361, 16.211], [-7.858, -1.636, 16.198], [-6.995, -7.396, 16.487], [-9.939, -3.651, 16.476], [-4.267, 0.886, 18.649], [-1.829, 0.03, 18.7], [-4.803, 3.723, 18.665], [-6.282, -1.16, 18.581], [-3.811, -2.016, 18.696], [-6.75, 1.657, 18.687], [-8.285, -3.143, 18.628], [-5.808, -4.008, 18.641], [-8.771, -0.377, 18.575], [-7.78, -5.97, 18.643], [-5.331, -6.798, 18.638], [-5.232, 2.188, 20.887], [-2.759, 1.376, 20.887], [-0.287, 0.564, 20.887], [-7.21, 0.158, 20.887], [-4.737, -0.654, 20.887], [-2.265, -1.467, 20.887], [-9.188, -1.873, 20.887], [-6.715, -2.685, 20.887], [-4.243, -3.497, 20.887], [-8.693, -4.715, 20.887], [-6.221, -5.527, 20.887], [-3.254, -0.248, 23.134], [-6.221, 3.406, 23.134], [-3.748, 2.594, 23.134], [-5.232, -2.279, 23.134], [-2.759, -3.091, 23.134], [-5.726, 0.564, 23.134], [-7.21, -4.309, 23.134], [-4.737, -5.121, 23.134], [-7.704, -1.466, 23.134], [-6.715, -7.152, 23.134], [-9.682, -3.497, 23.134]]}, "structure_relaxed_by_DFT": {"cell_angstrom": [[-5.439, 4.467, 0.0], [-5.439, -8.934, 0.0], [0.0, 0.0, 28.634]], "elements": ["O", "O", "O", "O", "O", "O", "Ru", "Ru", "Ru", "Ru", "Ru", "Ru", "O", "O", "O", "O", "O", "O", "O", "O", "O", "O", "O", "O", "Ru", "Ru", "Ru", "Ru", "Ru", "Ru", "O", "O", "O", "O", "O", "O", "O", "O", "O", "O", "O", "O", "Ru", "Ru", "Ru", "Ru", "Ru", "Ru", "O", "O", "O", "O", "O", "O", "O", "O", "O", "O", "O", "O", "Ru", "Ru", "Ru", "Ru", "Ru", "Ru", "O", "O", "O", "O", "O", "O", "Pd", "Pd", "Pd", "Pd", "Pd", "Pd", "Pd", "Pd", "Pd", "Pd", "Pd", "Pd", "Pd", "Pd", "Pd", "Pd", "Pd", "Pd", "Pd", "Pd", "Pd", "Pd", "Pd", "Pd", "Pd", "Pd", "Pd", "Pd", "Pd", "Pd", "Pd", "Pd", "Pd", "Pd", "Pd", "Pd", "Pd", "Pd", "Pd", "Pd", "Pd", "Pd", "Pd", "Pd"], "positions_angstrom": [[-4.715, -5.763, 5.501], [-4.715, 3.171, 5.501], [-4.715, -1.296, 5.501], [-7.435, -0.942, 5.5], [-7.435, -5.409, 5.5], [-1.996, -0.942, 5.5], [-8.929, -4.586, 6.234], [-3.49, -0.119, 6.234], [-3.49, -4.586, 6.234], [-6.209, -2.117, 6.234], [-6.209, -6.584, 6.234], [-6.209, 2.35, 6.234], [-7.848, -3.133, 6.985], [-2.409, 1.334, 6.985], [-2.409, -3.133, 6.985], [-5.129, -8.037, 6.985], [-5.129, 0.897, 6.985], [-5.129, -3.57, 6.985], [-6.439, -1.361, 7.987], [-6.439, -5.828, 7.987], [-0.999, -1.361, 7.987], [-3.719, -5.341, 7.987], [-9.158, -5.341, 7.987], [-3.719, -0.874, 7.987], [-10.75, -4.45, 8.744], [-5.311, 0.017, 8.744], [-5.311, -4.45, 8.744], [-8.031, -2.252, 8.743], [-8.031, -6.719, 8.743], [-2.591, -2.252, 8.743], [-9.632, -3.103, 9.532], [-4.193, 1.364, 9.532], [-4.193, -3.103, 9.532], [-6.912, -3.598, 9.532], [-1.473, 0.869, 9.532], [-6.912, 0.869, 9.532], [-8.19, -1.381, 10.521], [-8.196, -5.843, 10.523], [-2.748, -1.371, 10.524], [-5.47, -0.858, 10.524], [-5.469, -5.332, 10.519], [-5.478, 3.614, 10.526], [-7.078, -4.48, 11.308], [-1.652, 0.011, 11.313], [-7.086, -0.006, 11.305], [-4.36, -6.702, 11.302], [-4.373, 2.238, 11.309], [-4.357, -2.228, 11.31], [-5.967, -3.083, 12.061], [-5.968, -7.543, 12.06], [-5.986, 1.387, 12.051], [-8.685, -3.631, 12.071], [-3.259, 0.865, 12.058], [-3.266, -3.634, 12.057], [-4.542, -5.838, 13.055], [-4.557, 3.086, 13.078], [-4.539, -1.364, 13.071], [-7.28, -0.875, 13.058], [-7.244, -5.336, 13.071], [-1.84, -0.838, 13.074], [-8.867, -4.487, 13.847], [-3.459, 0.009, 13.874], [-3.456, -4.479, 13.861], [-6.173, -2.243, 13.829], [-6.132, -6.696, 13.86], [-6.198, 2.251, 13.856], [-7.681, -3.137, 14.587], [-2.245, 1.342, 14.529], [-2.306, -3.107, 14.464], [-4.941, -8.044, 14.492], [-5.023, 0.894, 14.538], [-5.022, -3.591, 14.558], [-3.355, -0.603, 16.406], [-6.362, 3.142, 16.356], [-3.933, 2.437, 16.346], [-5.293, -2.568, 16.383], [-2.767, -3.354, 16.4], [-5.758, 0.214, 16.337], [-7.425, -4.558, 16.324], [-4.972, -5.457, 16.204], [-7.862, -1.701, 16.178], [-7.003, -7.459, 16.444], [-9.944, -3.743, 16.435], [-4.282, 0.874, 18.59], [-1.835, 0.03, 18.646], [-4.808, 3.715, 18.616], [-6.277, -1.178, 18.517], [-3.805, -2.039, 18.631], [-6.751, 1.645, 18.621], [-8.279, -3.158, 18.567], [-5.811, -4.034, 18.579], [-8.769, -0.387, 18.502], [-7.787, -5.989, 18.587], [-5.335, -6.826, 18.579], [-5.222, 2.214, 20.805], [-2.749, 1.402, 20.805], [-0.277, 0.59, 20.805], [-7.2, 0.184, 20.805], [-4.727, -0.628, 20.805], [-2.255, -1.44, 20.805], [-9.178, -1.846, 20.805], [-6.705, -2.659, 20.805], [-4.233, -3.471, 20.805], [-8.683, -4.689, 20.805], [-6.211, -5.501, 20.805], [-3.244, -0.222, 23.052], [-6.211, 3.433, 23.052], [-3.738, 2.62, 23.052], [-5.222, -2.253, 23.052], [-2.749, -3.065, 23.052], [-5.716, 0.59, 23.052], [-7.2, -4.283, 23.052], [-4.727, -5.095, 23.052], [-7.694, -1.44, 23.052], [-6.705, -7.126, 23.052], [-9.672, -3.471, 23.052]]}, "run_times": ["search of a film's placings with PET-MAD (116 atoms): 81 s on 16 vCPUs (AMD EPYC).", "r²SCAN+rVV10 relaxation of a slab, 5 runs (44 to 116 atoms): 53 to 313 s each on 16 vCPUs (AMD EPYC, Intel Xeon)."]}